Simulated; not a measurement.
{"formula": "EuGa2Al2", "space_group": "I4/mmm", "property": "orbital make-up of the electronic states", "method": {"name": "r²SCAN, with Löwdin's projections of the states", "program": "our DFT code", "known_error": "In our tests on 61 crystals, our DFT code and VASP agreed within 0.05 eV on a centre and 1 point on a share nine times in ten, but another choice of orbitals often changes a share by 10 to 60% of itself, and typically moves a centre by 0.1 eV, or by 0.3 for an early metal's d and 0.7 for a metal's p."}, "notes": ["Our DFT code projects the states on free atoms' orbitals, made orthogonal by Löwdin's method, and our own script averages over energy, so counts and shares are approximate.", "A shell's centre is the mean energy of the middle 80% of its filled states, over all its element's atoms, and its marks are the means around their 10% and 90% points. Its count includes its share of the bonds, so a formally empty shell has one too.", "Energies are from the Fermi level, and states are counted down to −12 eV, or −17 for Eu 5d, Ga 4s, Ga 4p and Al 3p. A shell may have gaps between its marks, so its centre is a mean and needn't be a level. Weight in a distant band can pull a mark far out, and the centre too.", "Densities of states are of both spins, and are converged to about 5%, except beside narrow peaks and in dips. Those at the Fermi level are averaged over about 0.1 eV, so beside a steep edge they take in its tail.", "The rest of the states lies in shells that aren't named, such as most elements' outer s, or in no orbital, as between the atoms. Most metals' empty p shells aren't projected on, so their neighbours' counts and shares take in part of that weight.", "The d shell of Eu is wide enough to take in part of the neighbours' states, so its weight in the filled states and at the Fermi level can be too high.", "These states are calculated without spin–orbit coupling, which would split Eu 4f.", "The remaining notes are on the crystal's structure and ground state.", "r²SCAN puts Eu's filled 4f levels too high, which narrows the gap of a compound of divalent Eu or closes it, and its volume can be 5% too small.", "r²SCAN can choose the wrong magnetic order in a metal."], "values": {"filled_shells": {"Eu 5d": {"electrons_per_atom": 1.7, "centre_eV": -3.3, "lower_mark_eV": -8.4, "upper_mark_eV": -0.6}, "Eu 4f": {"electrons_per_atom": 6.8, "centre_eV": -0.61, "lower_mark_eV": -0.7, "upper_mark_eV": -0.5}, "Ga 4s": {"electrons_per_atom": 1.0, "centre_eV": -7.37, "lower_mark_eV": -9.9, "upper_mark_eV": -3.1}, "Ga 4p": {"electrons_per_atom": 2.3, "centre_eV": -3.41, "lower_mark_eV": -7.2, "upper_mark_eV": -1.1}, "Al 3p": {"electrons_per_atom": 1.9, "centre_eV": -4.12, "lower_mark_eV": -8.8, "upper_mark_eV": -1.2}}, "states_at_the_fermi_level_per_eV_per_atom": 0.29, "mean_states_per_eV_per_atom_in_ranges_from_the_fermi_level": {"−1.5 to 0 eV": 1.16, "−0.3 to 0 eV": 0.31, "0 to 0.3 eV": 0.39, "0 to 1.5 eV": 0.39}, "shares_at_the_fermi_level_percent": {"Ga 4p": 23, "Eu 5d": 20, "Eu 4f": 18, "Al 3p": 16, "Ga 4s": 10, "the rest": 13}, "states_at_the_fermi_level_per_eV_per_atom_of_its_element": {"Eu 5d": 0.29, "Eu 4f": 0.26, "Ga 4s": 0.074, "Ga 4p": 0.17, "Al 3p": 0.12}}, "structure": {"cell": {"a": 4.275, "c": 10.918}, "sites": [["Eu", "2a", 0, 0, 0], ["Ga", "4e", 0, 0, 0.3861], ["Al", "4d", 0, 0.5, 0.25]], "relaxed_in": "r²SCAN", "starting_structure": "a calculated one from the Materials Project"}, "ground_state": {"method": "r²SCAN", "program": "our DFT code", "energy_above_hull_meV_per_atom": 0, "magnetic_order": "ferromagnetic"}, "notes_on_the_results": {"notes": ["Within 1.5 eV of the Fermi level the density of states, per eV and atom and averaged over about 0.1 eV, is highest (5.60) at −0.60 eV. It stays above half of that from −0.72 to −0.48 eV. Within 1.5 eV of the Fermi level it is lowest (0.26) at +0.95 eV."]}, "run_times": {"this_property": ["Our DFT code, r²SCAN single point with density of states (5 atoms, 9×9×9 k-mesh, 17×17×17 k-mesh for the density of states, spin-polarised): 19 s on 16 vCPUs (AMD EPYC)."]}}